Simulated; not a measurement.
{"formula": "GdAgS2", "space_group": "P4_12_12", "property": "Bader charges", "method": {"name": "r²SCAN, with Bader's analysis of the density", "program": "our DFT code", "known_error": "In our tests on over 100 crystals, our DFT code's and VASP's mean charges of an element differed by 0.01 e in the median, and by about 0.3 e at most, in perchlorates, where our DFT code's match a calculation with all the electrons."}, "notes": ["A Bader charge is not an oxidation state: in a salt it's usually smaller, and in an alloy it also counts how the atoms share the space.", "Our own script averages the atoms' charges, and gives any maximum of the density on a bond between two like atoms of a non-metal or metalloid to those atoms.", "The remaining notes are on the crystal's structure and ground state.", "The gap in r²SCAN is typically 20 to 30% too narrow, by our tests.", "r²SCAN can choose the wrong magnetic order, or give one to a crystal that really has none."], "caution": "The crystal's structure or ground state is in some doubt; see the notes after the results.", "values": {"mean_charges_e": {"Ag": 0.39, "Gd": 1.95, "S": -1.17}, "mean_basin_volumes_Å3": {"Ag": 21.5, "Gd": 16.7, "S": 27.5}}, "structure": {"cell": {"a": 7.705, "c": 12.563}, "sites": [["Ag", "8b", 0.0188, 0.2615, 0.1891], ["Gd", "8b", 0.0012, 0.2502, 0.6275], ["S", "8b", 0.0227, 0.2275, 0.8489], ["S", "8b", 0.0287, 0.2782, 0.4065]], "relaxed_in": "r²SCAN", "starting_structure": "a measured one from the Crystallography Open Database"}, "ground_state": {"method": "r²SCAN", "program": "our DFT code", "energy_above_hull_meV_per_atom": 0, "magnetic_order": "antiferromagnetic"}, "notes_on_the_results": {"notes": ["The remaining notes are on the crystal's structure and ground state.", "The crystal's relaxation began in space group P2_1 with 32 atoms in the primitive cell, and ended within 0.03 Å of the higher symmetry of space group P4_12_12.", "Only estimates put some other structures of this formula higher, so one may still be lower. They rest on stored DFT results in our DFT code's r²SCAN+rVV10, shifted by a fit to the scale of our DFT code's r²SCAN. Only the shift depends on structures that a learned potential relaxed."]}, "run_times": {"this_property": ["Our DFT code, r²SCAN single point with Bader charges (32 atoms, 60 k-points, spin-polarised): 12 min on 16 vCPUs (Intel Xeon)."]}}